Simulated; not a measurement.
{"formula": "Ni3Ir", "space_group": "Pm-3m", "property": "Mössbauer parameters", "of": {"nucleus": "193Ir"}, "method": {"name": "r²SCAN", "program": "our DFT code", "known_error": "In our tests its isomer shifts missed 7 measured ones by 0.12 mm/s on average, of a range of 2.5, but none was in an alloy."}, "notes": ["The parameters are for atoms at rest. They are calculated with harder PAW data than usual. Velocities are for the γ ray of 73 keV.", "The hyperfine field rests on the calculated magnetic order, leaves out its orbital and dipolar parts, which can be as large, and isn't given as a value. It has hardly been tested at this nucleus, and may be several times off.", "The isomer shift is against Ir metal, from the density at the nucleus by a straight line that is fitted to the measured shifts of 7 sites. So few sites make the known error itself unsure, and five of them are complex ions, which we calculated in salts of our own choice.", "The values leave out spin–orbit coupling.", "The remaining notes are on the crystal's structure and ground state.", "r²SCAN can give a metal moments that are too large, or that the real one lacks, and can choose the wrong order."], "structure": {"cell": {"a": 3.598}, "sites": [["Ni", "3c", 0, 0.5, 0.5], ["Ir", "1a", 0, 0, 0]], "relaxed_in": "r²SCAN", "starting_structure": "a calculated one from the Alexandria database"}, "values": {"sites": {"Ir": {"isomer_shift_mm_per_s": 0.65, "quadrupole_splitting_mm_per_s": 0, "contact_hyperfine_field_T": null}}}, "ground_state": {"method": "r²SCAN", "program": "our DFT code", "energy_above_hull_meV_per_atom": 51, "magnetic_order": "ferromagnetic"}, "repeats": [{"of": "a Mössbauer calculation", "report": ["Where the record gives no value, any figure that this repeat has for it isn't a value either.", "Mössbauer parameters of ¹⁹³Ir, by VASP in r²SCAN, for the crystal at rest. Every atom is held where it was in our DFT code's calculation of the quadrupole splitting.", "Ir: no quadrupole splitting.", "By ABINIT in r²SCAN, with every atom held where it was in our DFT code's calculation, the isomer shift of ¹⁹³Ir is +0.63 mm/s at Ir. ABINIT freezes the core electrons, so it has a straight-line calibration of its own, which misses 7 measured sites by 0.18 mm/s on average.", "ABINIT's shift is for our DFT code's structure, and comes from a line of its own, fitted to nearly the same measured crystals. The number of sites follows from the structure, which the repeat holds, so it isn't checked."]}], "notes_on_the_results": {"notes": ["At Ir the calculation gives a contact hyperfine field of −62.8 T, counted as positive along the crystal's net spin moment.", "By Löwdin's projections, Ir's d orbitals hold 8.15 electrons. These counts move charge from anions to cations, so they compare only between sites with like neighbours, and to about 0.03 electron.", "The remaining notes are on the crystal's structure and ground state.", "Another structure of this formula, one from Alexandria in space group Pnma, lies 36 meV per atom below the crystal."]}, "run_times": {"this_property": ["Our DFT code, r²SCAN single point with electric field gradients (4 atoms, 21,296 k-points, spin-polarised, 800 eV cutoff): 52 s on 16 vCPUs (AMD EPYC).", "Our DFT code, r²SCAN single point with electric field gradients (4 atoms, 8,788 k-points, spin-polarised, 800 eV cutoff): 74 s on 4 vCPUs (AMD EPYC).", "Our DFT code, r²SCAN single point (4 atoms, 4,394 k-points, spin-polarised): 65 s on 4 vCPUs (Intel Xeon).", "Together these used 23 vCPU-minutes."]}}